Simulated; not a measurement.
{"formula": "LaInO3", "space_group": "Pnma", "property": "vacancy", "of": {"defect": "In vacancy", "charge": 0}, "method": {"name": "r²SCAN supercell, relaxed in a fixed cell", "program": "dft", "known_error": "In 25 pure metals the vacancy's energy was 0.3 eV from the measured one on average and up to 1.1 eV off, and five vacancies other than O's in compounds with a gap were 0.2 to 1.1 eV too low; no alloy or metallic compound was checked, and of magnetic compounds only two oxides, whose O vacancies were 0.3 and 0.9 eV too high."}, "notes": ["It is in a supercell of 80 atoms that repeats every 11.5 Å.", "In the compound the chemical potential of In is at most its element's, and wherever it is lower, the vacancy costs less by as much.", "Only the neutral defect was calculated, though in a crystal with a gap a charged one may cost less.", "The remaining notes are on the crystal's structure and ground state.", "The gap in r²SCAN is typically 20 to 30% too narrow, by our tests."], "caution": "Some of these results are doubtful; see the notes after them.", "structure": {"cell": {"a": 5.95, "b": 8.251, "c": 5.735}, "sites": [["La", "4c", 0.0533, 0.25, 0.4845], ["In", "4a", 0, 0, 0], ["O", "4c", 0.4552, 0.25, 0.6129], ["O", "8d", 0.1983, 0.5597, 0.696]], "relaxed_in": "r²SCAN", "starting_structure": "a measured one from the Crystallography Open Database"}, "values": {"formation_energy_with_its_atom_put_in_its_element_eV": 8.44, "the_same_with_no_atom_moved_eV": 10.12, "element_as": "tetragonal In (space group I4/mmm)", "change_of_net_moment_muB": 1.0}, "ground_state": {"method": "r²SCAN", "program": "dft", "energy_above_hull_meV_per_atom": 0, "magnetic_order": "none"}, "notes_on_the_results": {"notes": ["Relaxing moves the nearest atoms: 6 O by between 0.61 Å inwards and 0.24 Å outwards. That counts only the distance from the site, and the whole move is up to 1.29 Å. The distances that shorten by 0.4 Å or more, to under 3.6 Å, are 1 O–O from 3.02 to 1.33 Å, 1 La–O from 4.64 to 3.48 Å, 1 In–O from 4.06 to 3.10 Å, 1 O–O from 3.36 to 2.93 Å and 1 O–O from 3.81 to 3.02 Å.", "The crystal's gap in r²SCAN is 3.50 eV, and the vacancy leaves 1.0 empty states in it, about 0.8 eV above the valence band.", "Many real oxides, nitrides and halides trap a hole on one or two anions beside a cation's vacancy, and a functional without exact exchange tends to spread it. So such a vacancy's empty levels may lie much deeper in the gap, and nothing here shows that it is a shallow acceptor.", "A learned potential (PET-OMat) gave DFT its first guess. It also pushed the atoms around this vacancy to look for other minima, and the lowest that it reached in that way led DFT to the form that counts. Such a search can miss a still lower one. Four further starting structures for DFT had a new bond between two of the vacancy's anions. Those gave no clearly lower form. Also relaxed: the same site from a starting structure with bonded anions, 0.04 eV higher (its largest move is O's 1.45 Å and its shortest new contact is O–O at 1.33 Å); the same site from a starting structure with bonded anions, 0.19 eV higher (its largest move is O's 1.37 Å and its shortest new contact is O–O at 1.33 Å); the same site from a starting structure with bonded anions, 0.21 eV higher (its largest move is O's 1.26 Å and its shortest new contact is O–O at 1.33 Å); the same site from its first guess, 0.85 eV higher.", "The remaining notes are on the crystal's structure and ground state.", "Only estimates put some other structures of this formula higher, so one may still be lower. They rest partly on a stored DFT result in the DFT code's r²SCAN, and partly on structures that a learned potential relaxed, and DFT didn't."]}, "run_times": {"this_property": ["The learned potential PET-OMat, relaxations of a supercell with a vacancy (79 atoms, 1 defect position): 71 s on 16 vCPUs (AMD EPYC).", "r²SCAN relaxation in a fixed cell, 13 runs (8 k-points): from 42 s (79 atoms, 4 steps) to 2.9 min (79 atoms, spin-polarised, 8 steps) on 16 vCPUs (AMD EPYC), summing to 22 min.", "r²SCAN single point, 17 runs (79 atoms, spin-polarised): from 41 s to 1.9 min (both of those: 8 k-points) on 16 vCPUs (AMD EPYC), summing to 20 min.", "r²SCAN single point, 2 runs (20 atoms): 17 s (32 k-points) and 20 s (64 k-points) on 4 vCPUs (AMD EPYC).", "Together these used 12 vCPU-hours.", "Its runs, timed or not, include those on the perfect crystal, but not any shared ones behind its element's energy."]}}